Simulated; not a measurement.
{"formula": "Y3Au2Ga7", "space_group": "Cmmm", "property": "orbital make-up of the electronic states", "method": {"name": "r²SCAN, with Löwdin's projections of the states", "program": "our DFT code", "known_error": "In our tests on 61 crystals, our DFT code and VASP agreed within 0.05 eV on a centre and 1 point on a share nine times in ten, but another choice of orbitals often changes a share by 10 to 60% of itself, and typically moves a centre by 0.1 eV, or by 0.3 for an early metal's d and 0.7 for a metal's p."}, "notes": ["Our DFT code projects the states on free atoms' orbitals, made orthogonal by Löwdin's method, and our own script averages over energy, so counts and shares are approximate.", "A shell's centre is the mean energy of the middle 80% of its filled states, over all its element's atoms, and its marks are the means around their 10% and 90% points. Its count includes its share of the bonds, so a formally empty shell has one too.", "Energies are from the Fermi level, and states are counted down to −12 eV, or −17 for Y 4d, Ga 4s and Ga 4p. A shell may have gaps between its marks, so its centre is a mean and needn't be a level. Weight in a distant band can pull a mark far out, and the centre too.", "Densities of states are of both spins, and are converged to about 5%, except beside narrow peaks and in dips. Those at the Fermi level are averaged over about 0.1 eV, so beside a steep edge they take in its tail.", "The rest of the states lies in shells that aren't named, such as most elements' outer s, or in no orbital, as between the atoms. Most metals' empty p shells aren't projected on, so their neighbours' counts and shares take in part of that weight.", "The d shell of Y is wide enough to take in part of the neighbours' states, so its weight in the filled states and at the Fermi level can be too high.", "These states are calculated without spin–orbit coupling, which would split Au 5d."], "structure": {"cell": {"a": 4.203, "b": 26.902, "c": 4.206}, "sites": [["Y", "2a", 0, 0, 0], ["Y", "4j", 0, 0.3155, 0.5], ["Au", "4i", 0, 0.135, 0], ["Ga", "2c", 0.5, 0, 0.5], ["Ga", "4i", 0, 0.227, 0], ["Ga", "4i", 0, 0.4199, 0], ["Ga", "4j", 0, 0.0801, 0.5]], "relaxed_in": "r²SCAN", "starting_structure": "a calculated one from the Alexandria database"}, "values": {"filled_shells": {"Y 4d": {"electrons_per_atom": 2.1, "centre_eV": -2.54, "lower_mark_eV": -7.2, "upper_mark_eV": -0.4}, "Au 5d": {"electrons_per_atom": 9.5, "centre_eV": -5.74, "lower_mark_eV": -6.9, "upper_mark_eV": -4.2}, "Ga 4s": {"electrons_per_atom": 1.1, "centre_eV": -6.69, "lower_mark_eV": -9.6, "upper_mark_eV": -2.4}, "Ga 4p": {"electrons_per_atom": 2.2, "centre_eV": -3.29, "lower_mark_eV": -7.9, "upper_mark_eV": -0.7}}, "states_at_the_fermi_level_per_eV_per_atom": 0.39, "mean_states_per_eV_per_atom_in_ranges_from_the_fermi_level": {"−1.5 to 0 eV": 0.43, "−0.3 to 0 eV": 0.35, "0 to 0.3 eV": 0.36, "0 to 1.5 eV": 0.35}, "shares_at_the_fermi_level_percent": {"Y 4d": 43, "Ga 4p": 39, "Ga 4s": 8, "Au 5d": 5, "the rest": 5}, "states_at_the_fermi_level_per_eV_per_atom_of_its_element": {"Y 4d": 0.68, "Au 5d": 0.11, "Ga 4s": 0.057, "Ga 4p": 0.26}}, "ground_state": {"method": "r²SCAN", "program": "our DFT code", "energy_above_hull_meV_per_atom": 46, "magnetic_order": "none"}, "notes_on_the_results": {"notes": ["Within 1.5 eV of the Fermi level the density of states, per eV and atom and averaged over about 0.1 eV, is highest (0.57) at −1.30 eV. Within 1.5 eV of the Fermi level it is lowest (0.26) at +1.10 eV."]}, "run_times": {"this_property": ["Our DFT code, r²SCAN single point with density of states (12 atoms, 9×9×9 k-mesh, 16×16×16 k-mesh for the density of states): 71 s on 16 vCPUs (AMD EPYC)."]}}